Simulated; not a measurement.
{"formula": "K2TlUTe4", "space_group": "P2/m", "property": "relaxed structure and formation energy", "method": {"name": "r²SCAN+rVV10", "program": "dft", "known_error": "On compounds of Pa to Cm in our tests, with or without rVV10, it missed over 50 measured formation enthalpies by 0.07 to 0.08 eV per atom and 147 volumes by 2.2% on average. Its competing phases and elements may have used any of our builds. Put on one zero, their energies agreed within 0.13 meV per atom in nine of ten, but about one magnetic run in fifty ended in another state."}, "notes": ["A learned potential took the relaxation's first steps, and DFT finished it. No distortion of lower symmetry was looked for, except any that an order of spins or orbitals brings, so the crystal may be unstable against one.", "The values with spin–orbit coupling rest on a further run, with no atom moved and the spins started along c. All the others leave it out. With Pa to Cm we haven't tested the coupling's effect on the formation energy against measurement, and it can differ much between functionals and between programs.", "The hull is built from a list of measured and predicted phases of these elements, in the same method. Most of those were relaxed by a learned potential and then loosely by DFT, which in a few left the potential's cell as it was.", "In our tests the cohesive energies of Th to Cm missed by up to 1 eV per atom.", "Without spin–orbit coupling, which lowers free atoms of Tl, Pb, Bi and Po, the cohesive energy is too high.", "The states at the Fermi level are averaged over about 0.1 eV.", "A label such as K1 counts that element's sites, in the structure's order.", "The formation energy is relative to bcc K, hcp Tl, α-U and trigonal Te.", "Our list of phases has no other structure of this formula, so none was compared.", "A partly filled 5f shell has several states in r²SCAN, and a calculation can end in one that is up to 0.1 eV per atom above the lowest, with another gap and another ranking of the magnetic orders. In our tests, r²SCAN's volumes for metals with moments on uranium ran from 4% too small to 7% too large.", "The moments on uranium are the spins alone, without the orbital moment, which opposes the spin and is usually as large or larger. The real moments on uranium, and their order, may be quite different, and in many such metals they vanish.", "Uranium has no stable isotope, so this crystal is radioactive.", "DFT can miss strong correlation in the 5f bands of uranium, so the real states at the Fermi level may be quite different.", "r²SCAN+rVV10 can give a metal moments that are too large, or that the real one lacks, and can choose the wrong order."], "caution": "Some of these results are doubtful; see the notes after them.", "values": {"formation_energy_eV_per_atom": -0.944, "energy_above_hull_meV_per_atom": 49, "cohesive_energy_eV_per_atom": 3.47, "band_gap_eV": 0.0, "states_at_fermi_level_per_eV_per_atom": 0.49, "unenhanced_sommerfeld_coefficient_mJ_per_K2_per_mol_of_atoms": 1.16, "density_g_per_cm3": 5.81, "volume_Å3_per_atom": 36.82, "magnetic_order": "antiferromagnetic", "kind_of_order_is_decided_in_this_method": false, "net_moment_μB_per_formula_unit": 0.0, "formation_energy_with_spin_orbit_eV_per_atom": -0.94, "band_gap_with_spin_orbit_eV": 0.0, "states_at_fermi_level_with_spin_orbit_per_eV_per_atom": 0.52, "dimensions_of_bonding": 3, "is_polar": false, "nearest_neighbours_Å": {"U–Te": 3.0, "Tl–Te": 3.25, "K–Te": 3.42}, "neighbours": {"K1": "6 Te (4 at 3.58 and 2 at 3.68 Å) [KTe₆ octahedron, angles 79 to 101°]", "K2": "6 Te (2 at 3.42 and 4 at 3.45 Å) [KTe₆ octahedron, angles 79 to 101°]", "Tl": "6 Te (4 at 3.25 and 2 at 3.28 Å) [TlTe₆ octahedron, angles 81 to 99°]", "U": "6 Te (2 at 3.00 and 4 at 3.09 Å) [UTe₆ octahedron, angles 85 to 95°]", "Te1": "1 U at 3.00 Å, 2 Tl at 3.25 Å and 3 K (2 at 3.45 and 1 at 3.68 Å)", "Te2": "2 U at 3.09 Å, 1 Tl at 3.28 Å and 3 K (1 at 3.42 and 2 at 3.58 Å)"}, "lowest_mixture_of_other_formulas": [{"formula": "K2UTe3", "space_group": "C2/m", "share_of_atoms": 0.617, "formation_energy_eV_per_atom": -1.228, "structure_is_from": "the Materials Project"}, {"formula": "Tl5Te3", "space_group": "I4/mcm", "share_of_atoms": 0.2, "formation_energy_eV_per_atom": -0.338, "structure_is_from": "the Materials Project"}, {"formula": "KU2Te6", "space_group": "Immm", "share_of_atoms": 0.1, "formation_energy_eV_per_atom": -0.963, "structure_is_by_analogy": true}, {"formula": "K2Te3", "space_group": "Pnma", "share_of_atoms": 0.083, "formation_energy_eV_per_atom": -0.858, "structure_is_from": "the Materials Project"}], "energy_above_that_mixture_meV_per_atom": 49}, "structure": {"cell": {"a": 8.387, "b": 4.538, "c": 8.122, "beta": 107.7}, "sites": [["K", "1a", 0, 0, 0], ["K", "1f", 0, 0.5, 0.5], ["Tl", "1e", 0.5, 0.5, 0], ["U", "1g", 0.5, 0, 0.5], ["Te", "2m", 0.2882, 0, 0.7377], ["Te", "2n", 0.2887, 0.5, 0.2805]], "relaxed_in": "r²SCAN+rVV10", "before_relaxation": {"source": "a calculated one from the Alexandria database", "space_group": "P2/m", "cell": {"a": 8.378, "b": 4.602, "c": 8.429, "beta": 107.47}, "sites": [["K", "1a", 0, 0, 0], ["K", "1f", 0, 0.5, 0.5], ["Tl", "1e", 0.5, 0.5, 0], ["U", "1g", 0.5, 0, 0.5], ["Te", "2m", 0.2908, 0, 0.7221], ["Te", "2n", 0.2972, 0.5, 0.2906]]}}, "notes_on_the_results": {"notes": ["Through its 6 Te, Tl shares edges with 2 Tl and 4 U. Through its 6 Te, U shares edges with 4 Tl and 2 U. That count leaves out K.", "The magnetic order is undecided, since the lowest states are too close to rank with confidence."]}, "run_times": {"relaxation_and_ground_state": ["The learned potential PET-OMat, first guess at the structure, which DFT may not use (8 atoms): 9 s on 4 vCPUs (AMD EPYC).", "r²SCAN+rVV10 single point (8 atoms, 32 k-points, spin-polarised): 1.9 min on 4 vCPUs (Intel Xeon).", "r²SCAN+rVV10 single point, 8 runs (spin-polarised, light settings): from 47 s (8 atoms, 180 k-points) to 1.9 min (16 atoms, 80 k-points) on 16 vCPUs (Intel Xeon), summing to 9.2 min.", "r²SCAN+rVV10 relaxation, 6 runs (spin-polarised): from 3.9 min (8 atoms, 320 k-points, 6 steps) to 9.3 min (16 atoms, 72 k-points, 6 steps) on 16 vCPUs (Intel Xeon), summing to 39 min.", "r²SCAN+rVV10 single point (8 atoms, 144 k-points, light settings): 19 s on 4 vCPUs (Intel Xeon).", "r²SCAN+rVV10 single point, 5 runs (spin-polarised, light settings): from 20 s (16 atoms, 72 k-points) to 1.7 min (32 atoms, 45 k-points) on 16 vCPUs (Intel Xeon), summing to 3.6 min.", "r²SCAN+rVV10 single point with band energies (16 atoms, 160 k-points, bands at 126 k-points, spin-polarised): 5.8 min on 16 vCPUs (Intel Xeon).", "r²SCAN+rVV10 single point with density of states (16 atoms, 40 k-points, 320-point k-mesh for the density of states, spin-polarised): 4.6 min on 16 vCPUs (Intel Xeon).", "r²SCAN+rVV10+SOC single point with density of states (16 atoms, 40 k-points, 320-point k-mesh for the density of states): 4.5 min on 16 vCPUs (Intel Xeon).", "Together these used 18 vCPU-hours."]}}